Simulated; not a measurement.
{"formula": "Li3ReH8", "space_group": "Cm", "property": "relaxed structure and formation energy", "method": {"name": "r²SCAN", "program": "dft", "known_error": "On compounds other than oxides and halides in our tests, it missed measured formation enthalpies by 0.06 eV per atom and volumes by 1.6% on average. Its competing phases and elements may have used any of our builds. Put on one zero, their energies agreed within 0.13 meV per atom in nine of ten, but about one magnetic run in fifty ended in another state."}, "notes": ["The values with spin–orbit coupling rest on a further run, with no atom moved. All the others leave it out.", "The hull is built from a list of measured and predicted phases of these elements, in the same method. Most of those were relaxed by a learned potential and then loosely by DFT, which in a few left the potential's cell as it was.", "In our tests the cohesive energies of 22 transition metals missed by 0.4 eV per atom on average, and a compound carries its elements' errors in proportion.", "The formation energy leaves out zero-point energy, which matters with so much hydrogen.", "A label such as Li1 counts that element's sites, in the structure's order.", "The formation energy is relative to bcc Li, hcp Re and H₂ molecules.", "The gap in r²SCAN is typically 20 to 30% too narrow, by our tests."], "structure": {"cell": {"a": 7.961, "b": 6.481, "c": 4.883, "beta": 128.23}, "sites": [["Li", "2a", 0, 0, 0], ["Li", "4b", 0.0327, 0.289, 0.5349], ["Re", "2a", 0.7053, 0, 0.2014], ["H", "2a", 0.4626, 0, 0.8045], ["H", "2a", 0.4941, 0, 0.2103], ["H", "2a", 0.7312, 0, 0.8876], ["H", "2a", 0.9782, 0, 0.4035], ["H", "4b", 0.1857, 0.2443, 0.0858], ["H", "4b", 0.2979, 0.3437, 0.5465]], "relaxed_in": "r²SCAN", "before_relaxation": {"source": "a guess, made by putting other elements into another crystal's structure, and relaxing or resizing it with learned potentials", "space_group": "Cm", "cell": {"a": 7.011, "b": 7.139, "c": 4.867, "beta": 128.47}, "sites": [["Li", "2a", 0, 0, 0], ["Li", "4b", 0.0117, 0.2889, 0.5471], ["Re", "2a", 0.6681, 0, 0.2079], ["H", "2a", 0.3995, 0, 0.8049], ["H", "2a", 0.4295, 0, 0.2228], ["H", "2a", 0.7046, 0, 0.9028], ["H", "2a", 0.9722, 0, 0.4075], ["H", "4b", 0.1169, 0.2729, 0.0736], ["H", "4b", 0.2808, 0.3579, 0.5549]]}}, "values": {"formation_energy_eV_per_atom": -0.335, "energy_above_hull_meV_per_atom": 0, "cohesive_energy_eV_per_atom": 2.92, "band_gap_eV": 2.6, "gap_is_direct": false, "least_direct_gap_eV": 2.62, "density_g_per_cm3": 3.61, "volume_Å3_per_atom": 8.25, "magnetic_order": "none", "formation_energy_with_spin_orbit_eV_per_atom": -0.328, "band_gap_with_spin_orbit_eV": 2.55, "least_direct_gap_with_spin_orbit_eV": 2.63, "dimensions_of_bonding": 3, "is_polar": true, "nearest_neighbours_Å": {"Re–H": 1.67, "Li–H": 1.85}, "neighbours": {"Li1": "6 H at 1.85 to 2.08 Å", "Li2": "8 H at 1.94 to 2.23 Å", "Re": "8 H at 1.67 to 1.74 Å [ReH₈ triangular dodecahedron]", "H1 and H2": "1 Re at 1.69 to 1.71 Å and 2 Li at 1.97 to 2.20 Å", "H3, H4 and H6": "1 Re at 1.67 to 1.74 Å and 3 Li at 1.85 to 2.11 Å", "H5": "1 Re at 1.73 Å and 3 Li (1 at 2.02, 1 at 2.18 and 1 at 2.23 Å)"}, "shortest_distances_of_other_pairs_Å": {"Li–Li": 2.73, "Li–Re": 2.77}, "lowest_mixture_of_other_formulas": [{"formula": "Li2ReH9", "space_group": "Cm", "share_of_atoms": 0.714, "formation_energy_eV_per_atom": -0.253, "structure_is_by_analogy": true}, {"formula": "LiH", "space_group": "Fm-3m", "share_of_atoms": 0.262, "formation_energy_eV_per_atom": -0.468, "structure_is_from": "the Materials Project"}, {"formula": "Re", "share_of_atoms": 0.024}], "energy_above_that_mixture_meV_per_atom": -32}, "notes_on_the_results": {"notes": ["DFT reaches this structure both by itself and after a learned potential has taken the relaxation's first steps. No distortion of lower symmetry was looked for, except any that an order of spins or orbitals brings, so the crystal may be unstable against one.", "Through its 6 H, Li1 shares edges with 4 Li and 2 Re, and corners with 4 Li (Li–H–Li 100 to 115°) and 2 Re. Through its 8 H, Li2 shares faces with 1 Li and 2 Re, edges with 2 Li and 1 Re, and corners with 7 Li. Through its 8 H, Re shares faces with 4 Li, edges with 4 Li, and corners with 2 Li.", "Another structure of this formula, one from Alexandria in space group I-42m, lies 19 meV per atom above the crystal.", "No moments survive from a start with parallel spins.", "The band gap is indirect, from the zone-boundary point k = (0, 1, 0) to a point near k = (0.78, 0, −0.72). The least direct gap lies at the zone-boundary point k = (0, 1, 0). Here k is in the reciprocal axes of the conventional cell."]}, "run_times": {"relaxation_and_ground_state": ["The learned potential PET-MAD, first guess at the structure, which DFT may not use (12 atoms): 17 s on 4 vCPUs (AMD EPYC).", "r²SCAN single point, 4 runs (12 atoms): from 5 s (60 k-points) to 16 s (360 k-points) on 4 vCPUs (Intel Xeon), summing to 43 s.", "r²SCAN relaxation, 3 runs (12 atoms): from 7 s (60 k-points, 2 steps) to 14 s (100 k-points, 6 steps) on 4 vCPUs (Intel Xeon), summing to 34 s.", "r²SCAN single point with band energies (12 atoms, 100 k-points, bands at 174 k-points): 5 s on 16 vCPUs (Intel Xeon).", "r²SCAN single point with band energies, 2 runs (12 atoms, 100 k-points): 7 s (bands at 26 k-points) and 7 s (bands at 10 k-points) on 4 vCPUs (Intel Xeon).", "r²SCAN+SOC single point with band energies (12 atoms, 60 k-points, bands at 11 k-points): 4 s on 16 vCPUs (Intel Xeon).", "Together these used 9.6 vCPU-minutes."]}}